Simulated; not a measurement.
{"formula": "SnGeOF2", "space_group": "C2/m", "property": "dielectric response", "method": {"name": "r²SCAN perturbation theory for the field, and r²SCAN+rVV10 finite displacements for the vibrations, at 0 K", "program": "dft", "known_error": "In our tests against measurements, in r²SCAN, electronic permittivities of main-group and closed-shell compounds were typically 4% too high (65 crystals), and static ones under 20 were 4% off (85, mostly measured at room temperature)."}, "notes": ["The indices and the reflectance, at normal incidence, hold well below the gap and above the vibrations, and the polarisability is by Clausius and Mossotti's relation. A single permittivity is a mean over directions, and the single index and the reflectance follow from the mean electronic permittivity. The principal indices are listed lowest first, and the birefringence is their spread.", "Tensors have x along a and y in the plane of a and b, and a Born tensor is that of the atom at its site's listed position, with a row for each direction of the field.", "The listed frequencies are harmonic, at Γ and transverse, with each degenerate set given once. Stability away from Γ wasn't calculated.", "The values leave out spin–orbit coupling.", "The remaining notes are on the crystal's structure and ground state.", "The gap in r²SCAN+rVV10 is typically 20 to 30% too narrow, by our tests."], "values": {"static_permittivity": 12.2, "electronic_permittivity": 3.99, "ionic_permittivity": 8.2, "refractive_index": 2.0, "principal_refractive_indices": [1.921, 1.992, 2.076], "birefringence": 0.155, "reflectance_below_the_gap": 0.111, "electronic_polarisability_Å3_per_formula_unit": 10.2, "static_permittivity_tensor": [[13.5, 0, -4.5], [0, 8.76, 0], [-4.5, 0, 14.3]], "electronic_permittivity_tensor": [[3.82, 0, 0.25], [0, 3.97, 0], [0.25, 0, 4.18]], "born_charges_e": [{"site": "Sn", "mean": 2.88, "tensor": [[2.92, 0, -0.42], [0, 3.05, 0], [-0.44, 0, 2.68]]}, {"site": "Ge", "mean": 2.59, "tensor": [[2.65, 0, 0.3], [0, 2.36, 0], [0.56, 0, 2.75]]}, {"site": "O", "mean": -2.3, "tensor": [[-2.0, 0, -1.3], [0, -2.34, 0], [-1.91, 0, -2.56]]}, {"site": "F", "mean": -1.58, "tensor": [[-1.78, 0.48, 0.71], [0.64, -1.53, -0.58], [0.9, -0.63, -1.43]]}], "infrared_active_frequencies_cm-1": [102, 105, 126, 150, 172, 198, 246, 292, 345, 371, 494, 584], "permittivity_that_each_adds": [0.09, 1.8, 2.85, 0.71, 0.02, 0.29, 0.14, 0.13, 0.38, 0.84, 0.39, 0.56], "other_optical_frequencies_cm-1": [61, 70, 77, 129, 138, 146, 146, 193, 227, 259, 323, 339, 389, 430, 673], "highest_polar_longitudinal_frequency_cm-1": 697}, "structure": {"cell": {"a": 8.972, "b": 7.93, "c": 4.856, "beta": 99.46}, "sites": [["Sn", "4g", 0, 0.2106, 0], ["Ge", "4i", 0.2717, 0, 0.5016], ["O", "4i", 0.1117, 0, 0.2104], ["F", "8j", 0.1771, 0.1693, 0.6989]], "relaxed_in": "r²SCAN+rVV10", "starting_structure": "a calculated one, made by putting other elements into a structure from the Materials Project or the Crystallography Open Database and relaxing it with the learned potential PET-OMat"}, "ground_state": {"method": "r²SCAN+rVV10", "program": "dft", "energy_above_hull_meV_per_atom": 85, "magnetic_order": "none"}, "notes_on_the_results": {"notes": ["Of the 8.20 that the ions add to the mean permittivity, 2.85 comes from the vibration at 126 cm⁻¹ (kinetic energy 52% F, 33% Sn and 12% O), 1.80 from that at 105 cm⁻¹ (46% F, 26% Sn and 22% Ge) and 0.84 from that at 371 cm⁻¹ (68% F and 24% Ge). The polar vibrations' mean frequency, weighted by what each adds and taken over inverse squares, is 143 cm⁻¹.", "The lowest optical vibration's kinetic energy is 68% Sn and 26% Ge, and the highest one's 91% O.", "The structure's symmetry forbids piezoelectricity."]}, "run_times": {"this_property": ["r²SCAN+rVV10 finite-difference Γ-point phonons with their ground state (10 atoms, 60 k-points): 52 s on 16 vCPUs (Intel Xeon).", "r²SCAN DFPT permittivity and Born charges with their ground state (10 atoms, 60 k-points, further k-points of its own for the field's response): 13 s on 16 vCPUs (AMD EPYC).", "Together these used 17 vCPU-minutes."]}}